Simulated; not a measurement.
{"formula": "AuBrF2", "space_group": "C2/m", "property": "spin–orbit splittings at the band edges", "method": {"name": "r²SCAN with spin–orbit coupling", "program": "dft", "known_error": "In our tests on 11 semiconductors with no atom heavier than tellurium, r²SCAN's split-off energies were typically 5% under the measured ones (in Carrier and Wei, arXiv:cond-mat/0403409), while its gaps are usually too narrow, and its spin splittings have had only one test against measurement (Sakano et al., arXiv:1205.3005)."}, "notes": ["The bands, and so the gap, were made self-consistent with spin–orbit coupling, with no atom moved.", "The crystal has an inversion, which with time reversal keeps every level twofold, so no band's spins are split.", "Coordinates of k are in the reciprocal axes of the conventional cell.", "The remaining notes are on the crystal's structure and ground state.", "Another structure of this formula may hold other molecules, as an isomer does, and then isn't a form of the same compound."], "caution": "The crystal's structure or ground state is in some doubt; see the notes after the results.", "values": {"r²SCAN_gap_without_the_coupling_eV": 1.59, "r²SCAN_gap_with_the_coupling_eV": 1.56, "valence_top_at": "near k = (0, 1, 0.21)", "conduction_bottom_at": "zone-boundary point k = (0, 1, 0.5)", "valence_spin_splitting_meV": 0, "valence_spin_splitting_coefficient_α_eV_Å": 0, "conduction_spin_splitting_meV": 0, "conduction_spin_splitting_coefficient_α_eV_Å": 0}, "structure": {"cell": {"a": 6.864, "b": 9.87, "c": 4.743, "beta": 104.48}, "sites": [["Au", "4g", 0, 0.1762, 0], ["Br", "4i", 0.1998, 0, 0.2907], ["F", "8j", 0.1598, 0.318, 0.2352]], "relaxed_in": "r²SCAN+rVV10", "starting_structure": "a calculated one, made by putting other elements into a structure from the Materials Project or the Crystallography Open Database and relaxing it with the learned potential PET-OMat"}, "ground_state": {"method": "r²SCAN+rVV10", "program": "dft", "energy_above_hull_meV_per_atom": 7, "magnetic_order": "none"}, "notes_on_the_results": {"notes": ["Without the coupling, neither edge is a threefold level that lies clear of the other bands, so no split-off energy is given.", "The remaining notes are on the crystal's structure and ground state.", "The crystal lies 7 meV per atom above another structure of this formula, one from OQMD in space group Pnna.", "In our tests on crystals of molecules, so narrow a gap in r²SCAN+rVV10 was typically 25 to 40% narrower than HSE06's."]}, "run_times": {"this_property": ["r²SCAN single point, 2 runs (8 atoms): 9 s (80 k-points) and 21 s (288 k-points) on 4 vCPUs (Intel Xeon).", "r²SCAN single point with band energies, 3 runs (8 atoms, 80 k-points): from 10 s (bands at 10 k-points) to 22 s (bands at 118 k-points) on 4 vCPUs (Intel Xeon), summing to 45 s.", "r²SCAN+SOC single point with band energies (8 atoms, 80 k-points, with a search for the band edges over many further k-points): 16 s on 16 vCPUs (Intel Xeon).", "Together these used 9.3 vCPU-minutes."]}}